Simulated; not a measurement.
{"formula": "ZrRhPdIn", "space_group": "F-43m", "property": "orbital make-up of the electronic states", "method": {"name": "r²SCAN, with Löwdin's projections of the states", "program": "our DFT code", "known_error": "In our tests on 61 crystals, our DFT code and VASP agreed within 0.05 eV on a centre and 1 point on a share nine times in ten, but another choice of orbitals often changes a share by 10 to 60% of itself, and typically moves a centre by 0.1 eV, or by 0.3 for an early metal's d and 0.7 for a metal's p."}, "notes": ["Our DFT code projects the states on free atoms' orbitals, made orthogonal by Löwdin's method, and our own script averages over energy, so counts and shares are approximate.", "A shell's centre is the mean energy of the middle 80% of its filled states, over all its element's atoms, and its marks are the means around their 10% and 90% points. Its count includes its share of the bonds, so a formally empty shell has one too.", "Energies are from the Fermi level, and states are counted down to −12 eV, or −17 for Zr 4d, In 5s and In 5p. A shell may have gaps between its marks, so its centre is a mean and needn't be a level. Weight in a distant band can pull a mark far out, and the centre too.", "Densities of states are of both spins, and are converged to about 5%, except beside narrow peaks and in dips. Those at the Fermi level are averaged over about 0.1 eV, so beside a steep edge they take in its tail.", "The rest of the states lies in shells that aren't named, such as most elements' outer s, or in no orbital, as between the atoms. Most metals' empty p shells aren't projected on, so their neighbours' counts and shares take in part of that weight.", "These states are calculated without spin–orbit coupling, which would split In 5p."], "structure": {"cell": {"a": 6.529}, "sites": [["Zr", "4a", 0, 0, 0], ["Rh", "4c", 0.25, 0.25, 0.25], ["Pd", "4d", 0.75, 0.75, 0.75], ["In", "4b", 0.5, 0.5, 0.5]], "relaxed_in": "r²SCAN", "starting_structure": "a calculated one from the Alexandria database"}, "values": {"filled_shells": {"Zr 4d": {"electrons_per_atom": 2.8, "centre_eV": -2.91, "lower_mark_eV": -5.5, "upper_mark_eV": -0.4}, "Rh 4d": {"electrons_per_atom": 8.4, "centre_eV": -2.6, "lower_mark_eV": -4.3, "upper_mark_eV": -1.3}, "Pd 4d": {"electrons_per_atom": 9.2, "centre_eV": -3.73, "lower_mark_eV": -4.8, "upper_mark_eV": -2.0}, "In 5s": {"electrons_per_atom": 1.1, "centre_eV": -6.59, "lower_mark_eV": -8.0, "upper_mark_eV": -2.1}, "In 5p": {"electrons_per_atom": 2.3, "centre_eV": -3.24, "lower_mark_eV": -5.3, "upper_mark_eV": -0.5}}, "states_at_the_fermi_level_per_eV_per_atom": 0.65, "mean_states_per_eV_per_atom_in_ranges_from_the_fermi_level": {"−1.5 to 0 eV": 0.46, "−0.3 to 0 eV": 0.67, "0 to 0.3 eV": 0.62, "0 to 1.5 eV": 0.48}, "shares_at_the_fermi_level_percent": {"Rh 4d": 30, "Zr 4d": 27, "In 5p": 19, "Pd 4d": 14, "In 5s": 2, "the rest": 9}, "states_at_the_fermi_level_per_eV_per_atom_of_its_element": {"Zr 4d": 0.71, "Rh 4d": 0.77, "Pd 4d": 0.36, "In 5s": 0.04, "In 5p": 0.5}}, "ground_state": {"method": "r²SCAN", "program": "our DFT code", "energy_above_hull_meV_per_atom": 40, "magnetic_order": "none"}, "notes_on_the_results": {"notes": ["Within 1.5 eV of the Fermi level the density of states, per eV and atom and averaged over about 0.1 eV, is highest (0.86) at −0.50 eV. It stays above half of that from −0.68 to +0.78 eV. Within 1.5 eV of the Fermi level it is lowest (0.11) at −0.90 eV."]}, "run_times": {"this_property": ["Our DFT code, r²SCAN single point with density of states (4 atoms, 10×10×10 k-mesh, 17×17×17 k-mesh for the density of states): 21 s on 4 vCPUs (AMD EPYC)."]}}